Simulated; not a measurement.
{"formula": "MgCu4Zn3", "space_group": "P4/mmm", "property": "electric field gradients and quadrupole couplings", "method": {"name": "r²SCAN", "program": "dft", "known_error": "In our tests on 74 crystals, 83 quadrupole couplings of various elements lay typically 10% from the measured ones, and within 25% four times in five, though small ones can be far off."}, "notes": ["The gradients are for atoms at rest. Vzz is the tensor's principal value of largest size. A coupling is the size of eQVzz/h, for the isotope's tabulated quadrupole moment Q (Stone, IAEA, INDC(NDS)-0833, 2021). A site's number counts its element's sites in the structure's order."], "caution": "Some of these results are doubtful; see the notes after them.", "structure": {"cell": {"a": 4.105, "c": 6.174}, "sites": [["Mg", "1a", 0, 0, 0], ["Cu", "4i", 0, 0.5, 0.2638], ["Zn", "1b", 0, 0, 0.5], ["Zn", "1c", 0.5, 0.5, 0], ["Zn", "1d", 0.5, 0.5, 0.5]], "relaxed_in": "r²SCAN", "starting_structure": "a calculated one from the Alexandria database"}, "values": {"sites": {"Mg": {"Vzz_1e21_V_per_m2": -0.14, "asymmetry": 0.0, "isotope": "25Mg", "quadrupole_coupling_size_MHz": 0.671, "highest_NQR_line_MHz": 0.201}, "Cu": {"Vzz_1e21_V_per_m2": 0.59, "asymmetry": 0.8, "Vzz_axis": "along c", "isotope": "63Cu", "quadrupole_coupling_size_MHz": 3.14, "highest_NQR_line_MHz": 1.73}, "Zn1": {"Vzz_1e21_V_per_m2": -0.64, "asymmetry": 0.0, "isotope": "67Zn", "quadrupole_coupling_size_MHz": 1.9, "highest_NQR_line_MHz": 0.57}, "Zn2": {"Vzz_1e21_V_per_m2": 0.74, "asymmetry": 0.0, "isotope": "67Zn", "quadrupole_coupling_size_MHz": 2.18, "highest_NQR_line_MHz": 0.653}, "Zn3": {"Vzz_1e21_V_per_m2": 1.08, "asymmetry": 0.0, "isotope": "67Zn", "quadrupole_coupling_size_MHz": 3.18, "highest_NQR_line_MHz": 0.954}}}, "ground_state": {"method": "r²SCAN", "program": "dft", "energy_above_hull_meV_per_atom": 42, "magnetic_order": "none"}, "notes_on_the_results": {"notes": ["At Cu, a coarser mesh of k-points changes the gradient by 9%.", "By Löwdin's projections, Cu's d orbitals hold 9.83 electrons, and dxy + dx²−y² − (dxz + dyz)/2 − dz² is 0.00, with z along the axis of Vzz. These counts move charge from anions to cations, so they compare only between sites with like neighbours, and to about 0.03 electron. A positive imbalance makes Vzz more positive, but uneven p orbitals, which aren't counted, often outweigh it.", "At Mg, Zn1, Zn2 and Zn3, a coarser mesh of k-points may change the gradient by up to a quarter, or by 0.04 × 10²¹ V/m² where it is small.", "Where the asymmetry is near 1, Vzz's sign and axis say little."]}, "run_times": {"this_property": ["r²SCAN single point with electric field gradients (8 atoms, 3,600 k-points): 10 s on 16 vCPUs (AMD EPYC).", "r²SCAN single point with electric field gradients (8 atoms, 1,694 k-points): 33 s on 4 vCPUs (AMD EPYC).", "r²SCAN single point (8 atoms, 810 k-points): 25 s on 4 vCPUs (AMD EPYC).", "Together these used 6.5 vCPU-minutes."]}}